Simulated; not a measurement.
{"formula": "Na3YBr6", "space_group": "P2_1/c", "property": "spin–orbit splittings at the band edges", "method": {"name": "r²SCAN with spin–orbit coupling", "program": "dft", "known_error": "In our tests on 11 semiconductors with no atom heavier than tellurium, r²SCAN's split-off energies were typically 5% under the measured ones (in Carrier and Wei, arXiv:cond-mat/0403409), while its gaps are usually too narrow, and its spin splittings have had only one test against measurement (Sakano et al., arXiv:1205.3005)."}, "notes": ["The bands, and so the gap, were made self-consistent with spin–orbit coupling, with no atom moved.", "The crystal has an inversion, which with time reversal keeps every level twofold, so no band's spins are split.", "Coordinates of k are in the reciprocal axes of the conventional cell.", "The remaining notes are on the crystal's structure and ground state.", "The gap of a halide in r²SCAN+rVV10 is typically 25 to 35% too narrow, by our tests."], "caution": "Some of these results are doubtful; see the notes after them.", "structure": {"cell": {"a": 7.046, "b": 7.655, "c": 12.649, "beta": 122.91}, "sites": [["Na", "2a", 0, 0, 0], ["Na", "4e", 0.204, 0.0972, 0.7435], ["Y", "2d", 0.5, 0, 0.5], ["Br", "4e", 0.1058, 0.1786, 0.4288], ["Br", "4e", 0.2575, 0.688, 0.423], ["Br", "4e", 0.4077, 0.0574, 0.2574]], "relaxed_in": "r²SCAN+rVV10", "starting_structure": "a calculated one from the Materials Project"}, "values": {"r²SCAN_gap_without_the_coupling_eV": 4.79, "r²SCAN_gap_with_the_coupling_eV": 4.66, "valence_top_at": "Γ", "conduction_bottom_at": "zone-boundary point k = (0.5, 0, 0)", "valence_spin_splitting_meV": 0, "valence_spin_splitting_coefficient_α_eV_Å": 0, "conduction_spin_splitting_meV": 0, "conduction_spin_splitting_coefficient_α_eV_Å": 0}, "ground_state": {"method": "r²SCAN+rVV10", "program": "dft", "energy_above_hull_meV_per_atom": 7, "magnetic_order": "none"}, "notes_on_the_results": {"notes": ["Without the coupling, the valence edge at Γ has three levels within 178 meV. With it, the second pair of levels there lies 125 meV lower than the first, and the third 263 meV lower. The closest fit to one threefold level has a split-off energy of 162 meV. That doesn't count as a value, since without the coupling another level lies only 37 meV beyond them, and may be among those pairs.", "Without the coupling, the conduction edge isn't a threefold level that lies clear of the other bands, so it gets no split-off energy."]}, "run_times": {"this_property": ["r²SCAN single point (20 atoms, 24 k-points): 23 s on 4 vCPUs (AMD EPYC).", "r²SCAN single point (20 atoms, 72 k-points): 11 s on 16 vCPUs (AMD EPYC).", "r²SCAN single point with band energies, 2 runs (20 atoms, 24 k-points): 8 s (bands at 20 k-points) and 14 s (bands at 54 k-points) on 16 vCPUs (AMD EPYC).", "r²SCAN+SOC single point with band energies (20 atoms, 24 k-points, with a search for the band edges over many further k-points): 23 s on 16 vCPUs (AMD EPYC).", "Together these used 16 vCPU-minutes."]}}